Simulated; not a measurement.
{"fragment": "I2", "formula": "I2", "face": "NiAl(100)", "about": "Part of a network of reactions for the thermal atomic layer deposition of NiAl on itself. The slab was cut from the crystal at rev-vdW-DF2's lattice (a = 2.881 Å), and is 8.6 Å thick, with its lowest 57% of atoms held and Al outermost. In rev-vdW-DF2 its surface energy is 26% above that of the lowest face that was tried, (110), at chemical potentials midway between those of the film's equilibria with its two neighbouring solids. In rev-vdW-DF2's tests of this slab with Cl, CO and an adatom, a finer k-mesh than the energies' moved an energy of adsorption by up to 0.02 eV (1.4%), a wider cell (where the site was the same) by 0.007 eV (0.4%), and more held layers by 0.03 eV (1.9%), where the percentages are of those energies' mean size.", "method": "Plane-wave PAW DFT. rev-vdW-DF2 made the structures and vibrations, from starts that learned potentials proposed, and r²SCAN+rVV10, optB88-vdW and RPBE are single points on those structures. optB88-vdW is close kin to rev-vdW-DF2, so their agreement shows little, and RPBE has no dispersion, so it binds large fragments too weakly. A star marks what is adsorbed. Each fragment is alone in its cell on a clean face, where a film that grows is crowded and rough. Energies are electronic, with no zero-point energy unless they say so. The slab is Al48Ni36, with its lowest 48 atoms held, in a cell of 1.00 nm² by 27.5 Å, with a dipole correction. Its k-mesh is 2×2 shifted for structures and 3×3 shifted for energies, which are extrapolated from a Gaussian smearing of 0.2 eV. Each energy had a search for lower electronic states. rev-vdW-DF2's also tested for a magnet, and the other methods have spin only where it found one. Free molecules and solids were relaxed in rev-vdW-DF2 too, in cells and meshes of their own, and each method has one cutoff for them and the slab. Atoms count as bonded within 1.22 times the sum of their covalent radii plus 0.1 Å, and hollows of different stacking aren't told apart. Wavenumbers are with the slab held still, so by the reduced mass the stretch of a bond to one of its atoms is too low, by up to about half where that atom is much the lighter.", "search": "The learned potential PET-MAD relaxed 40 starts, which were made by docking it at random sites. It then tried 16 changes to the lowest. Another learned potential relaxed 48 more starts. DFT relaxed 3 of the proposed structures.", "known_errors": ["Against 9 binding energies of H, O and small molecules on Ru, Rh and Ir, derived from measurements, the mean absolute error was 0.33 eV (29% of the mean size) in rev-vdW-DF2, 0.49 (43%) in r²SCAN+rVV10, 0.33 (29%) in optB88-vdW and 0.29 (25%) in RPBE. In rev-vdW-DF2, all of them were too strong. RPBE's error is mostly that of NH₃ and two alkanes, which it binds too weakly or not at all. In rev-vdW-DF2, 7 differences between them of over 0.2 eV (0.61 on average) were 25% off, and 100% had the right sign. So rev-vdW-DF2 missed our pass mark (0.2 eV and 25%, with differences under 50% off and 85% right in sign). Trends between faces are barely tested. No measured case had a halogen, a precursor or a large ligand, or was on Mo or a compound.", "A random 75 early fragments were searched again, about three times as hard and from another seed. In rev-vdW-DF2 that found a state over 0.1 eV lower (3% of a mean formation energy) in 6 of them, by at most 0.8 eV. The larger ones among them had had about 50 to 65 starts on PET-MAD, where later ones have 112."], "first_starts_that_became_something_else_on_PET-MAD": {"2 I*": 37}, "outcome": "No minimum was found in which it stays whole. In rev-vdW-DF2 the lowest of its starts relaxed to 2 I*.", "run_times": ["a search for a fragment's poses with the learned potential PET-MAD (86 atoms): 118 s on 16 vCPUs (Intel Xeon).", "relaxations with a learned potential, and not DFT (86 atoms): 6 s on one shared H100.", "rev-vdW-DF2 relaxation of a slab, 4 runs (84 to 86 atoms): 53 to 699 s each on 16 vCPUs (AMD EPYC, Intel Xeon).", "rev-vdW-DF2 single point on a slab, with a search for lower electronic states, 2 runs (84 atoms): 37 to 256 s each on 16 vCPUs (AMD EPYC, Intel Xeon).", "r²SCAN+rVV10 single point on a slab, with a search for lower electronic states (84 atoms): 130 s on 16 vCPUs (AMD EPYC).", "optB88-vdW single point on a slab, with a search for lower electronic states (84 atoms): 73 s on 16 vCPUs (Intel Xeon).", "RPBE single point on a slab, with a search for lower electronic states (84 atoms): 44 s on 16 vCPUs (Intel Xeon)."]}